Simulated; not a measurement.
{"formula": "Sr3AuAl3Ge2", "space_group": "P-62m", "property": "electric field gradients and quadrupole couplings", "method": {"name": "r²SCAN", "program": "dft", "known_error": "These runs use's own PAW data, which differ from the ground state's."}, "notes": ["The gradients are for atoms at rest. Vzz is the tensor's principal value of largest size. A coupling is the size of eQVzz/h, for the isotope's tabulated quadrupole moment Q (Stone, IAEA, INDC(NDS)-0833, 2021).", "Spin–orbit coupling is left out, which can move the gradients at and beside Au. In our tests it moved some heavy elements' by next to nothing, and Bi's in Bi₂Se₃ by over half."], "caution": "Some of these results are doubtful; see the notes after them.", "values": {"sites": {"Sr": {"Vzz_1e21_V_per_m2": 2.13, "asymmetry": 0.47, "isotope": "87Sr", "quadrupole_coupling_size_MHz": 15.7, "highest_NQR_line_MHz": 2.57}, "Au": {"Vzz_1e21_V_per_m2": -0.7, "asymmetry": 0.0, "Vzz_axis": "along c", "isotope": "197Au", "quadrupole_coupling_size_MHz": 9.23, "highest_NQR_line_MHz": 4.62}, "Al": {"Vzz_1e21_V_per_m2": -1.29, "asymmetry": 0.33, "isotope": "27Al", "quadrupole_coupling_size_MHz": 4.59, "highest_NQR_line_MHz": 1.35}, "Ge": {"Vzz_1e21_V_per_m2": -17.8, "asymmetry": 0.0, "isotope": "73Ge", "quadrupole_coupling_size_MHz": 84.2, "highest_NQR_line_MHz": 14.0}}}, "structure": {"cell": {"a": 7.295, "c": 4.565}, "sites": [["Sr", "3f", 0.4264, 0, 0], ["Au", "1a", 0, 0, 0], ["Al", "3g", 0.7698, 0, 0.5], ["Ge", "2d", "1/3", "2/3", 0.5]], "relaxed_in": "r²SCAN", "starting_structure": "a calculated one from the Alexandria database"}, "ground_state": {"method": "r²SCAN", "program": "dft", "energy_above_hull_meV_per_atom": 62, "magnetic_order": "none"}, "notes_on_the_results": {"notes": ["At Au, a coarser mesh of k-points changes the gradient by 16%.", "By Löwdin's projections in the DFT code, Au's d orbitals hold 9.52 electrons, and dxy + dx²−y² − (dxz + dyz)/2 − dz² is +0.08, with z along the axis of Vzz. These counts move charge from anions to cations, so they compare only between sites with like neighbours, and to about 0.03 electron. A positive imbalance makes Vzz more positive, but uneven p orbitals, which aren't counted, often outweigh it.", "The gradient at Au is less sure than the known error says. Those of linear gold(I) were 11 to 38% too small, and those of square-planar gold(III) up to 1.9 mm/s off, most of all where the measured one is near zero.", "At Sr, Al and Ge, a coarser mesh of k-points may change the gradient by up to a quarter, or by 0.04 × 10²¹ V/m² where it is small."]}, "run_times": {"this_property": ["r²SCAN single point with electric field gradients (9 atoms, 2,178 k-points): 64 s on 4 vCPUs (Intel Xeon).", "r²SCAN single point with electric field gradients on a coarser k-mesh as a check (9 atoms, 1,134 k-points): 93 s on 4 vCPUs (Intel Xeon).", "r²SCAN single point (9 atoms, 539 k-points): 25 s on 4 vCPUs (AMD EPYC).", "Together these used 12 vCPU-minutes."]}}